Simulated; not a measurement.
{"formula": "Co2Mn3Ti(PO4)6", "space_group": "P1", "property": "band gap", "method": {"name": "HSE06, without phonons or spin–orbit coupling", "program": "dft", "known_error": "In our tests on 44 magnetic insulators of 3d metals, HSE06 missed the measured gap, mostly an edge of absorption, by 0.7 eV on average, and was usually too wide."}, "notes": ["The least direct gap is taken within one spin.", "HSE06's band edges were sought on its k-mesh, at points where the ground state's bands lie at or near their edges, and where its own levels pointed to a narrower gap. So a place that symmetry doesn't fix is usually taken from those bands, and is only rough.", "Coordinates of k are in the reciprocal axes of the conventional cell.", "The remaining notes are on the crystal's structure and ground state.", "r²SCAN+U can choose the wrong magnetic order, or give one to a crystal that really has none.", "With a U, an order of the d orbitals can distort a crystal far more than it really does."], "caution": "The crystal's structure or ground state is in some doubt; see the notes after the results.", "structure": {"cell": {"a": 8.254, "b": 8.44, "c": 8.509, "alpha": 119.69, "beta": 118.85, "gamma": 90}, "sites": [["Co", "1a", 0, 0, 0], ["Co", "1a", 0.4966, 0.4972, 0.9922], ["Mn", "1a", 0.1326, 0.8549, 0.7058], ["Mn", "1a", 0.3575, 0.6428, 0.2844], ["Mn", "1a", 0.8539, 0.1403, 0.2781], ["Ti", "1a", 0.6419, 0.3575, 0.7083], ["P", "1a", 0.044, 0.5341, 0.7747], ["P", "1a", 0.2434, 0.0393, 0.4953], ["P", "1a", 0.4558, 0.2547, 0.2108], ["P", "1a", 0.5415, 0.7559, 0.7969], ["P", "1a", 0.7451, 0.9539, 0.4895], ["P", "1a", 0.9508, 0.4531, 0.2004], ["O", "1a", 0.0428, 0.7317, 0.8062], ["O", "1a", 0.0782, 0.0571, 0.3147], ["O", "1a", 0.1142, 0.4875, 0.1739], ["O", "1a", 0.1859, 0.0073, 0.6233], ["O", "1a", 0.2433, 0.5497, 0.9426], ["O", "1a", 0.2584, 0.0999, 0.0539], ["O", "1a", 0.3028, 0.8791, 0.3692], ["O", "1a", 0.3784, 0.816, 0.8217], ["O", "1a", 0.403, 0.2379, 0.6646], ["O", "1a", 0.4443, 0.4177, 0.1741], ["O", "1a", 0.5154, 0.3315, 0.4427], ["O", "1a", 0.5189, 0.7028, 0.59], ["O", "1a", 0.5619, 0.59, 0.8317], ["O", "1a", 0.5837, 0.7581, 0.3119], ["O", "1a", 0.6134, 0.1817, 0.1769], ["O", "1a", 0.6728, 0.1129, 0.5993], ["O", "1a", 0.7443, 0.919, 0.9822], ["O", "1a", 0.7497, 0.4227, 0.0102], ["O", "1a", 0.8103, 0.9947, 0.3699], ["O", "1a", 0.8886, 0.4899, 0.8101], ["O", "1a", 0.9084, 0.9467, 0.6767], ["O", "1a", 0.9399, 0.2528, 0.1704], ["O", "1a", 0.9746, 0.6068, 0.4066], ["O", "1a", 0.9927, 0.3742, 0.5494]], "relaxed_in": "r²SCAN+U (U = 2.3 eV on Co, 1.7 eV on Mn and 1.4 eV on Ti)", "starting_structure": "a calculated one from the Alexandria database"}, "values": {"band_gap_eV": 2.15, "gap_type": "indirect", "valence_top_at": "zone-boundary point k = (0.5, 0, −0.5)", "conduction_bottom_at": "zone-boundary point k = (0, 0, 0.5)", "least_direct_gap_eV": 2.24, "least_direct_gap_at": "near k = (0, 0, 0.33)", "sizes_of_the_largest_moments_within_atomic_spheres_μB": {"Mn": 3.31, "Co": 2.65}}, "ground_state": {"method": "r²SCAN+U", "program": "dft", "energy_above_hull_meV_per_atom": 34, "band_gap_eV": 0.8, "magnetic_order": "ferrimagnetic", "kind_of_order_is_decided_in_this_method": false}, "notes_on_the_results": {"notes": ["Both edges belong to the majority spin.", "The remaining notes are on the crystal's structure and ground state.", "The crystal's relaxation began in space group R3 with 36 atoms in the primitive cell, and didn't keep that symmetry.", "The magnetic order is undecided, since the lowest states are too close to rank with confidence."]}, "run_times": {"this_property": ["HSE06 single point with band energies (36 atoms, 3×3×3 k-mesh, bands at 9 k-points, spin-polarised): 2.3 min on 32 vCPUs (AMD EPYC)."]}}